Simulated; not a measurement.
{"formula": "K2Bi2O5", "space_group": "P1", "property": "electric field gradients and quadrupole couplings", "method": {"name": "r²SCAN", "program": "dft", "known_error": "In our tests on 74 crystals, 83 quadrupole couplings of various elements lay typically 10% from the measured ones, and within 25% four times in five, though small ones can be far off."}, "notes": ["The gradients are for atoms at rest. Vzz is the tensor's principal value of largest size. A coupling is the size of eQVzz/h, for the isotope's tabulated quadrupole moment Q (Stone, IAEA, INDC(NDS)-0833, 2021, and for Bi arXiv:2503.19488). A site's number counts its element's sites in the structure's order. The gradients are calculated with harder PAW data than usual, which can change the gradients at elements other than Bi by about a tenth.", "Spin–orbit coupling is left out, which can move the gradients at and beside Bi. In our tests it moved some heavy elements' by next to nothing, and Bi's in Bi₂Se₃ by over half.", "The remaining notes are on the crystal's structure and ground state.", "The gap in r²SCAN is typically 20 to 30% too narrow, by our tests."], "caution": "Some of these results are doubtful; see the notes after them.", "structure": {"cell": {"a": 5.834, "b": 6.146, "c": 6.22, "alpha": 66.17, "beta": 67.45, "gamma": 62.66}, "sites": [["K", "1a", 0, 0, 0], ["K", "1a", 0.267, 0.2499, 0.2315], ["Bi", "1a", 0.4132, 0.5368, 0.5865], ["Bi", "1a", 0.749, 0.7787, 0.704], ["O", "1a", 0.0378, 0.46, 0.8471], ["O", "1a", 0.0827, 0.8906, 0.4976], ["O", "1a", 0.4567, 0.5979, 0.8764], ["O", "1a", 0.548, 0.0701, 0.8497], ["O", "1a", 0.6808, 0.7893, 0.4015]], "relaxed_in": "r²SCAN", "starting_structure": "a calculated one from the Open Quantum Materials Database"}, "values": {"sites": {"K1": {"Vzz_1e21_V_per_m2": -1.81, "asymmetry": 0.77, "isotope": "39K", "quadrupole_coupling_size_MHz": 2.64, "highest_NQR_line_MHz": 1.45}, "K2": {"Vzz_1e21_V_per_m2": -3.69, "asymmetry": 0.27, "isotope": "39K", "quadrupole_coupling_size_MHz": 5.39, "highest_NQR_line_MHz": 2.73}, "Bi1": {"Vzz_1e21_V_per_m2": -52.9, "asymmetry": 0.54, "Vzz_axis": "at 31° to its shortest bond (to O)", "isotope": "209Bi", "quadrupole_coupling_size_MHz": 540, "highest_NQR_line_MHz": 87.8}, "Bi2": {"Vzz_1e21_V_per_m2": 26.0, "asymmetry": 0.54, "Vzz_axis": "at 89° to its shortest bond (to O)", "isotope": "209Bi", "quadrupole_coupling_size_MHz": 265, "highest_NQR_line_MHz": 43.2}, "O1": {"Vzz_1e21_V_per_m2": 11.2, "asymmetry": 0.35, "isotope": "17O", "quadrupole_coupling_size_MHz": 6.96, "highest_NQR_line_MHz": 2.04}, "O2": {"Vzz_1e21_V_per_m2": 7.81, "asymmetry": 0.69, "isotope": "17O", "quadrupole_coupling_size_MHz": 4.83, "highest_NQR_line_MHz": 1.35}, "O3": {"Vzz_1e21_V_per_m2": 9.19, "asymmetry": 0.83, "isotope": "17O", "quadrupole_coupling_size_MHz": 5.69, "highest_NQR_line_MHz": 1.55}, "O4": {"Vzz_1e21_V_per_m2": 15.3, "asymmetry": 0.18, "isotope": "17O", "quadrupole_coupling_size_MHz": 9.49, "highest_NQR_line_MHz": 2.83}, "O5": {"Vzz_1e21_V_per_m2": 11.8, "asymmetry": 0.2, "isotope": "17O", "quadrupole_coupling_size_MHz": 7.29, "highest_NQR_line_MHz": 2.17}}}, "ground_state": {"method": "r²SCAN", "program": "dft", "energy_above_hull_meV_per_atom": 44, "magnetic_order": "none"}, "notes_on_the_results": {"notes": ["By Löwdin's projections, Bi1's p orbital along the axis of Vzz holds 0.74 electrons, and the two across it 0.54 each on average; Bi2's p orbital along the axis of Vzz holds 0.57 electrons, and the two across it 0.60 each on average. These counts move charge from anions to cations, so they compare only between sites with like neighbours, and to about 0.03 electron. In our tests such counts followed large changes of a gradient, but not always those of about 10%.", "Where the asymmetry is near 1, Vzz's sign and axis say little.", "The remaining notes are on the crystal's structure and ground state.", "Learned potentials relaxed some other structures of this formula and put them higher, and DFT didn't calculate them, so one may still be lower."]}, "run_times": {"this_property": ["r²SCAN single point with electric field gradients (9 atoms, 252 k-points, 800 eV cutoff): 15 s on 16 vCPUs (AMD EPYC).", "r²SCAN single point (9 atoms, 252 k-points): 21 s on 16 vCPUs (Intel Xeon).", "Together these used 9.6 vCPU-minutes."]}}